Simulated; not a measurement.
{"property": "core-level binding energies and their shifts (XPS)", "surface": "Ir(111), with a quarter layer of O in fcc hollows (2×2)", "species": "EtSH (ethanethiol), adsorbed whole. Its S is bonded to 1 Ir of the surface.", "structure_from": "r²SCAN+rVV10 in our DFT code relaxed it, after a search with a learned potential. It's the lowest structure found in which the adsorbate stays whole, and its reactions, which may lead lower, weren't searched for. In that functional it lies at -1.87 eV from the clean slab and the free adsorbate.", "series": ["Core levels after adsorption of H2S and the thiols, RSH, on Ir(111), with a quarter layer of O in fcc hollows (2×2), changing the group R", "Core levels after adsorption of ethyl compounds, EtX, on Ir(111), with a quarter layer of O in fcc hollows (2×2), changing the head group X", "Core levels after adsorption of EtSH on metals with adsorbed O, changing the metal, with its usual cover of O"], "slab": "The slab was cut from the bulk crystal, with 4 atomic layers. The lowest 2 are held at the bulk's places. Here its cell has 64 Ir, 4 O, 2 C, S and 6 H in all, on 1.02 nm², which makes 0.98 of the added species per nm².", "definition": "A binding energy is the energy that takes one electron out of that atom's core shell, with the other electrons relaxed and the nuclei held, as in the main line of an X-ray photoelectron spectrum (XPS). It counts from the Fermi level. For a shift from a gas, the clean face's work function is added. A shift is this line less the other, so that a positive one is a higher binding energy. Its initial-state part is the change in the depth of the shell's Kohn–Sham level without a hole, and its final-state part is the rest, which is negative where the hole is better screened. Satellites, multiplets and vibrations are left out.", "method": "Plane-wave PAW DFT in VASP 6.6.1, in r²SCAN, RPBE and PBEsol, all on that one structure, with a cutoff of 450 eV, real-space projectors, Gaussian smearing of 0.15 eV, a shifted 3×3 mesh, and the Coulomb kernel cut off across the vacuum. The PAW files are Ir, O, C, S_GW and H. Each energy is the difference of two self-consistent total energies, with and without the hole (ΔSCF). The hole is spherical and has no spin, and the rest of the core is frozen. The runs have no spin. The electron goes to the Fermi level. Our own classical correction, for a charge and its mirror image with the calculated dipole, takes out the repulsion of the hole's periodic images. Charges are Bader's, from critic2, and count the hole's own. They're only a rough guide to a shift, since a hole makes its atom's basin swell, and the border between two atoms of one element moves easily. So a species' gain of Bader electrons overstates what the hole draws from the slab, most of all where its atom is bonded to the surface. A bond here is a distance within about 0.4 Å of the sum of two covalent radii.", "scale": "The calculation gives only differences, so each functional is made to match one measured line of each element, which no shift depends on: S 2p3/2 at 170.2 eV in H2S gas (as given by Jolly, 1980); C 1s at 290.84 eV in CH4 gas (as given by Wang and Chong, 2025); Ir 4f7/2 at 60.8 eV from the Fermi level in iridium (as given by the X-Ray Data Booklet).", "known_errors": "Our lab check was on faces of metals, clean and with atoms or small molecules. r²SCAN missed 19 measured shifts of the substrate's own top atoms by 0.07 eV on average, or 20% of their mean size (RPBE by 0.06 eV and PBEsol by 0.06 eV), and by 0.1 at most, and had the right sign in 15 of the 15 of 0.2 eV or more. It missed 34 binding energies by 0.20 eV on average, or 0.05% (RPBE by 0.26 eV and PBEsol by 0.27 eV), and by 0.7 at most. In a change of those from one species or surface to another it missed by 0.29 eV, or 23% of the changes' mean size. That met our own marks. It had no case like this one, with such a species on this sort of substrate, so these values' errors may be larger. On the molecules by which we chose the PAW files, r²SCAN's shifts differed on average from those of all-electron PySCF, whose whole core relaxes, by 0.29 eV for S (6%; 6 molecules; 0.05 eV in the final-state part alone) and 0.05 eV for C (1%; 10 molecules; 0.03 eV in the final-state part alone). No all-electron calculation has tested the frozen core of Ir. In tests on Al, Cu or Ru, a line moved by 0.02 eV on average and 0.07 at most with the holes twice as far apart, at the same coverage (6 holes, in PBEsol); by 0.01 eV on average and 0.02 at most with a finer k-mesh (6 holes, in PBEsol); by 0.04 eV on average and 0.14 at most with a cutoff of 600 eV and exact projectors (6 holes, in r²SCAN). At the top of a tall species the holes' distance moved one by 0.11 eV. No thicker slab of a metal was tested. No shift of a surface species from a free molecule was checked against measurements, and such a one also has the error of the face's vacuum level. The lines are for this coverage, and include the field of the species in the other cells. In three PBEsol tests outside metals, a quarter of the coverage moved a line by 0.14 to 0.37 eV, or 14 to 27% of the species' change to the vacuum level. A line also depends on its structure: bonds 0.02 Å shorter moved one molecule's Hf 4f by 0.22 eV.", "substrate": {"about": "Its own lines are of a hole in a supercell of 64 atoms of the bulk crystal, at the slab's calculated lattice. The scales' crystals have lattices of their own, so even a pure metal's line can differ a little from the one that sets its scale.", "binding_energy_eV": {"Ir 4f7/2": {"r²SCAN": 60.81, "RPBE": 60.81, "PBEsol": 60.81}}, "clean_face's_work_function_eV": {"r²SCAN": 5.71, "RPBE": 5.47, "PBEsol": 5.73}, "work_function_with_the_species_in_r²SCAN_eV": 4.6}, "lines": [{"line": "S 2p3/2", "atom": "S1", "which_is": "S in EtSH, bonded to H and C, and to Ir of the surface", "atoms_like_it_with_itself": 1, "bond_lengths_ang": {"H": [1.35], "C": [1.83], "surface Ir": [2.32]}, "height_over_the_clean_face's_outermost_heavy_atom_ang": 1.2, "binding_energy_eV": {"r²SCAN": 163.48, "RPBE": 163.52, "PBEsol": 163.47}, "shifts": [{"from": "free EtSH's S bonded to H and C", "eV": {"r²SCAN": 0.02, "RPBE": -0.17, "PBEsol": -0.01}, "initial-state_part_in_r²SCAN_eV": 2.96, "final-state_part_in_r²SCAN_eV": -2.94}], "in_r²SCAN": {"bader_charge_without_and_with_the_hole_e": [0.15, -0.06], "species'_gain_of_bader_electrons_with_the_hole": 0.63, "correction_for_the_hole's_images_already_included_eV": -0.04}}, {"line": "C 1s", "atom": "C2", "which_is": "C in EtSH, bonded to 2 H, C and S", "atoms_like_it_with_itself": 1, "bond_lengths_ang": {"H": [1.09, 1.09], "C": [1.52], "S": [1.83]}, "height_over_the_clean_face's_outermost_heavy_atom_ang": 2.0, "binding_energy_eV": {"r²SCAN": 284.8, "RPBE": 284.84, "PBEsol": 284.81}, "shifts": [{"from": "free EtSH's C bonded to 2 H, C and S", "eV": {"r²SCAN": -1.03, "RPBE": -1.16, "PBEsol": -1.04}, "initial-state_part_in_r²SCAN_eV": 1.36, "final-state_part_in_r²SCAN_eV": -2.39}], "in_r²SCAN": {"bader_charge_without_and_with_the_hole_e": [-0.1, -1.1], "species'_gain_of_bader_electrons_with_the_hole": 0.5, "correction_for_the_hole's_images_already_included_eV": -0.1}}, {"line": "C 1s", "atom": "C3", "which_is": "C in EtSH, bonded to 3 H and C", "atoms_like_it_with_itself": 1, "bond_lengths_ang": {"H": [1.09, 1.09, 1.09], "C": [1.52]}, "height_over_the_clean_face's_outermost_heavy_atom_ang": 3.5, "doubt": "With a hole in every cell the work function is under 2 eV, so the species probably draws too many electrons. In one such test, putting the holes twice as far apart cut those by 30%, and the line by 0.11 eV.", "binding_energy_eV": {"r²SCAN": 285.18, "RPBE": 285.33, "PBEsol": 285.16}, "shifts": [{"from": "free EtSH's C bonded to 3 H and C", "eV": {"r²SCAN": -0.01, "RPBE": -0.06, "PBEsol": -0.02}, "initial-state_part_in_r²SCAN_eV": 1.45, "final-state_part_in_r²SCAN_eV": -1.46}], "in_r²SCAN": {"bader_charge_without_and_with_the_hole_e": [0.0, -1.11], "species'_gain_of_bader_electrons_with_the_hole": 0.44, "correction_for_the_hole's_images_already_included_eV": -0.36}}, {"line": "Ir 4f7/2", "atom": "Ir4", "which_is": "surface Ir bonded to 9 Ir, and to S of the species", "atoms_like_it_with_itself": 1, "bond_lengths_ang": {"Ir": "2.72 to 2.78", "species S": [2.32]}, "height_over_the_clean_face's_outermost_heavy_atom_ang": -1.1, "binding_energy_eV": {"r²SCAN": 60.52, "RPBE": 60.52, "PBEsol": 60.52}, "shifts": [{"from": "the substrate's own line", "eV": {"r²SCAN": -0.29, "RPBE": -0.29, "PBEsol": -0.29}, "initial-state_part_in_r²SCAN_eV": -0.47, "final-state_part_in_r²SCAN_eV": 0.18}], "in_r²SCAN": {"bader_charge_without_and_with_the_hole_e": [0.0, -0.15], "correction_for_the_hole's_images_already_included_eV": 0.0}}], "agreement_of_the_functionals": {"shifts_whose_sign_they_agree_on": 2, "shifts_whose_sign_they_disagree_on": 0, "other_shifts_within_0.1_eV_of_zero_in_one_or_more": 2, "their_mean_span": "0.09 eV, or 27% of the shifts' mean size"}, "clean_face's_top_atoms'_binding_energies_in_r²SCAN_eV": ["Ir bonded to O and 9 Ir, 1.2 Å deep: 60.71", "Ir bonded to 9 Ir, 1.3 Å deep: 60.08", "Ir bonded to 12 Ir, 3.4 Å deep: 60.88"], "structure": {"about": "In Å, with z along the outward normal. The atoms with lines are numbered, and the rest of the species and the slab's nearest atoms follow.", "cell_ang": [[10.844, 0.0, 0.0], [-5.422, 9.391, 0.0], [0.0, 0.0, 22.0]], "atoms": ["S1 0.00 0.00 0.00", "C2 1.33 -0.93 0.84", "C3 1.35 -0.58 2.32", "Ir4 0.13 -0.07 -2.31", "H 2.12 -1.17 2.82", "H 1.60 0.48 2.47", "H 0.40 -0.78 2.80", "H 2.27 -0.70 0.34", "H 1.09 -1.98 0.67", "H 0.51 1.22 0.28", "O 0.11 -3.21 -1.16", "O 2.83 1.50 -1.15", "Ir 1.53 -2.41 -2.39", "Ir 2.85 -0.13 -2.39", "Ir -1.30 -2.40 -2.38", "Ir -1.18 2.32 -2.38", "Ir 1.43 2.32 -2.39", "Ir -2.61 -0.14 -2.39", "Ir 0.12 -1.63 -4.61", "Ir 1.47 0.70 -4.61", "Ir -1.22 0.70 -4.61", "O -2.59 1.49 -1.17"]}, "run_times": ["the ground state of a slab in VASP, in PBEsol and then RPBE and then r²SCAN (77 atoms): 2,838 s on 16 vCPUs (AMD EPYC).", "a core hole of a slab in VASP, in PBEsol and then RPBE and then r²SCAN, 4 runs (77 atoms): 1,782 to 4,277 s each on 16 vCPUs (AMD EPYC, Intel Xeon)."]}